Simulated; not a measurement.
{"formula": "GeRuS", "space_group": "Pmn2_1", "property": "large polarons", "method": {"name": "r²SCAN, by Fröhlich's model and Feynman's solution of it, from the band masses, the Born charges and the vibrations at Γ", "program": "dft", "known_error": "In our tests on six simple semiconductors and halides, the electrons' coupling lay within 20% of the value that follows from measurements in five (listed by Devreese, arXiv:cond-mat/0004497) and was half of it in CuCl (whose measured phonon we took from memory), and holes, edges of d or f bands and compounds of Pb, Bi or Po weren't tested."}, "notes": ["Masses are in electron masses, at the polar phonons' energy from each band edge, and α is the Fröhlich coupling. The model leaves out short-range forces, which can trap a carrier whatever its α.", "Here k is in the reciprocal vectors of the cell that is given."], "caution": "Some of these results are doubtful; see the notes after them.", "structure": {"cell": {"a": 2.969, "b": 5.312, "c": 6.063}, "sites": [["Ge", "2a", 0, 0.0794, 0], ["Ru", "2a", 0, 0.2752, 0.3592], ["S", "2a", 0, 0.4236, 0.7373]], "relaxed_in": "r²SCAN", "starting_structure": "a calculated one from the Alexandria database"}, "values": {"electron_frohlich_coupling": 0.373, "electron_polaron_binding_meV": 11, "electron_polaron_mass_m_e": 0.78, "hole_frohlich_coupling": 0.467, "hole_polaron_binding_meV": 14, "hole_polaron_mass_m_e": 1.2, "mean_longitudinal_polar_phonon_meV": 31}, "ground_state": {"method": "r²SCAN", "program": "dft", "energy_above_hull_meV_per_atom": 20, "magnetic_order": "none"}, "notes_on_the_results": {"notes": ["ε∞ is 18.31 and ε₀ is 28.4, and 1/ε∞ − 1/ε₀, as a mean over directions, is 0.0194. The longitudinal polar modes that screen most lie between 19 and 46 meV.", "Electrons, at a point near k = (0.19, 0, 0): the conductivity mass is 0.73, and α uses ⟨√m⟩² = 0.82. Summed over the polar modes, α is 0.37, and with a mean phonon of 30 meV the length √(ħ/2mω) is 12.4 Å. The polaron is bound by 11.4 meV, and its mass is 0.78. With the band's anisotropy, the coupling is taken to add to the polaron's mass as α = 0.43 would in a round band. By direction and band, the masses run from about 0.40 to 2.1 or more, so one mass stands for them only roughly.", "Holes, at a point near k = (0.2, 0.02, 0.42): the conductivity mass is 1.1, and α uses ⟨√m⟩² = 1.2. Summed over the polar modes, α is 0.47, and with a mean phonon of 31 meV the length √(ħ/2mω) is 10.2 Å. The polaron is bound by 14.4 meV, and its mass is 1.2. Another valley at a point near k = (0.14, 0.5, 0.37), 0.13 eV further from the gap, is left out.", "With so narrow a calculated gap, ε∞ and a light band's mass can be far off, and the polarons' values with them.", "The remaining notes are on the crystal's structure and ground state.", "The crystal lies 20 meV per atom above another structure of this formula, one from Alexandria in space group Pmn2_1 too but with its atoms arranged differently.", "At its size, the gap in r²SCAN is typically 20 to 40% too narrow, by our tests, and can be under half the real one."]}, "run_times": {"this_property": ["r²SCAN DFPT Γ-point phonons, permittivity and Born charges with their ground state (6 atoms, 240 k-points, further k-points of its own for the field's response): 17 s on 16 vCPUs (AMD EPYC).", "r²SCAN single point with band energies, 6 runs (6 atoms, 240 k-points): from 4 s (bands at 1 k-point) to 9 s (bands at 99 k-points) on 4 vCPUs (AMD EPYC), summing to 35 s.", "r²SCAN single point with band energies (6 atoms, 240 k-points, bands at 393 k-points): 6 s on 16 vCPUs (AMD EPYC).", "Together these used 8.5 vCPU-minutes."]}}